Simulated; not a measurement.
{"formula": "Rb5KI6", "space_group": "C2/m", "property": "effective masses", "method": {"name": "r²SCAN+rVV10 without spin–orbit coupling or phonons, as the bare bands' conductivity masses, averaged over each edge's carriers at 300 K", "program": "The DFT code and BoltzTraP2 26.3.1", "known_error": "In our tests against HSE06 with spin–orbit coupling, r²SCAN's mean masses were 8% off for the electrons of 12 semiconductors and 13% off for the holes of nine, which were mostly too light."}, "notes": ["A carrier's mass is the harmonic mean over directions.", "The distance to the next band is the least at one k-point, among the states within 0.1 eV of the edge.", "Spin–orbit coupling on its heavy atoms can change the masses markedly.", "The remaining notes are on the crystal's structure and ground state.", "The gap of a halide in r²SCAN+rVV10 is typically 25 to 35% too narrow, by our tests.", "With spin–orbit coupling a gap in r²SCAN+rVV10 is usually too narrow, so it needn't be nearer the real one than the gap without."], "values": {"electron_mass_mₑ": 0.34, "electron_masses_by_direction_mₑ": {"along c": 0.34, "normal to the bc plane": 0.34, "along b": 0.35}, "electron_density_of_states_mass_mₑ": 0.34, "effective_density_of_conduction_states_at_300_K_per_cm3": 4.9e+18, "conduction_bottom_at": "Γ", "distance_to_the_next_conduction_band_eV": 1.37, "hole_mass_mₑ": 2.5, "hole_masses_by_direction_mₑ": {"at 3° from [10−1]": 2.5, "across that direction": 2.5}, "hole_density_of_states_mass_mₑ": 4.4, "effective_density_of_valence_states_at_300_K_per_cm3": 2.3e+20, "valence_top_at": "Γ", "distance_to_the_next_valence_band_eV": 0.0}, "structure": {"cell": {"a": 8.884, "b": 15.39, "c": 8.885, "beta": 109.5}, "sites": [["Rb", "2a", 0, 0, 0], ["Rb", "4g", 0, 0.3313, 0], ["Rb", "4h", 0, 0.1662, 0.5], ["K", "2d", 0, 0.5, 0.5], ["I", "4i", 0.2561, 0, 0.7469], ["I", "8j", 0.2451, 0.3367, 0.7456]], "relaxed_in": "r²SCAN+rVV10", "starting_structure": "a calculated one from the Alexandria database"}, "ground_state": {"method": "r²SCAN+rVV10", "program": "dft", "energy_above_hull_meV_per_atom": 1, "magnetic_order": "none"}, "notes_on_the_results": {"notes": ["Three bands meet at the valence top, to within 5 meV."]}, "run_times": {"this_property": ["r²SCAN+rVV10 single point with band energies, 6 runs (12 atoms, 3×3×3 k-mesh): from 10 s (bands at 62 k-points) to 52 s (bands at 262 k-points) on 16 vCPUs, summing to 2.6 min.", "BoltzTraP2, band interpolation and Boltzmann transport (12 atoms, 13 bands, 546 irreducible k-points): 18 s on 4 vCPUs (AMD EPYC).", "Together these used 43 vCPU-minutes."]}}